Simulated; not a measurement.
{"formula": "TeO2", "space_group": "P4_12_12", "property": "a dopant's or impurity's charge states, levels and formation energy", "of": {"defect": "As on O's site"}, "series": ["Guests on O's site in TeO2 (P4_12_12)", "As on O's site in different crystals"], "results": {"r²SCAN": {"method": {"name": "r²SCAN supercell at one k-point, searched from several starting structures in PBEsol, corrected for its size, and set against HSE06's band edges, with the energies of the states that are stable or nearly so from a larger supercell of 96 atoms", "program": "VASP 6.6.1 for the supercells and the alignment of the band edges, and our DFT code for the host's permittivities, gap in HSE06 and competing phases, with our own scripts for the search, the relaxations and the size correction", "known_error": "As it's run here, 23 levels of single acceptors were 0.20 eV from measured ones on average, or 48% of their mean depth, and mostly too deep. It gave no value for 1 more, which may be the harder ones. The tests of the method as it's run here weren't blind: the calculation, and our rules for which values count, were refined after results on those cases had been seen, though nothing was fitted to them. With earlier builds and no larger supercell, a blind test missed our pass mark on 15 acceptors, whose depths were 0.20 eV from measured ones on average (75% of the mean depth), and mostly too large. Formation energies were checked only for 8 interstitial 3d metals in Si, and were 0.43 eV (16%) from measured ones on average, and mostly too low.", "formation_energies": "They are VASP's, all lowered by 0.19 eV, which is our DFT code's difference from it on single points at a charge of +3, each with its own elements. That is because VASP's PAW files here are lighter."}, "values": {"host_band_gap_in_HSE06_eV": 4.17, "stable_charges": [3, 1, -1], "further_charges_may_be_stable": true, "transition_levels": [{"charges": "+3/+1", "above_valence_band_eV": 2.17, "below_conduction_band_eV": 2.0}, {"charges": "+1/-1", "above_valence_band_eV": 2.29, "below_conduction_band_eV": 1.88}], "formation_energy_with_fermi_level_at_valence_band_top_eV": {"+3": -2.7, "+2": -0.14, "+1": 1.64, "0": 4.03, "-1": 6.22}, "formation_energy_with_fermi_level_in_mid_gap_eV": null, "growth_for_these_energies": {"favours_the_defect": "most", "chemical_potentials_from_elements_at_0_K_eV": {"As": -0.78, "O": -1.58}, "in_equilibrium_with": ["elemental Te", "solid As₂O₃ from the Materials Project"]}, "capture_of_a_carrier": {"charge_before": -1, "captures": "hole", "zero_phonon_line_eV": 2.19, "relaxation_energy_eV": 0.54, "mean_phonon_energy_meV": 51, "huang_rhys_factor": 10.5, "classical_barrier_to_nonradiative_capture_eV": 1.27, "emission_peak_if_radiative_eV": 1.66, "emission_width_at_300_K_eV": 0.45}}, "bader_charges": {"method": "Bader's partition of r²SCAN's density in our DFT code, on VASP's structures and spins, in units of e. They are usually much smaller than formal charges.", "by_the_cell's_charge": {"+3": {"guest": 1.19, "atom_that_it_replaces": -1.24, "nearest_neighbours": [{"element": "O", "count": 2, "mean_charge": -1.17, "in_the_perfect_crystal": -1.24}]}, "+1": {"guest": 0.43, "atom_that_it_replaces": -1.24, "nearest_neighbours": [{"element": "O", "count": 1, "mean_charge": -1.14, "in_the_perfect_crystal": -1.24}]}, "−1": {"guest": -0.36, "atom_that_it_replaces": -1.24, "nearest_neighbours": [{"element": "Te", "count": 3, "mean_charge": 1.99, "in_the_perfect_crystal": 2.48}, {"element": "O", "count": 3, "mean_charge": -1.24, "in_the_perfect_crystal": -1.24}]}}}, "second_code": {"method": "Our DFT code repeated the stable states in r²SCAN as single points on VASP's structures and spins, with its own PAW files and its own energies of the elements. It then searched each for a lower electronic state, with the spin free and the atoms held. The structures, the band edges, any change in a larger supercell and any hydrogen-like estimate are taken from the first calculation, so those aren't checked.", "levels_above_valence_band": {"(+3/+1)": {"VASP_eV": 2.17, "dft_eV": 2.2, "difference_as_percent_of_the_gap": 0.8}, "(+1/−1)": {"VASP_eV": 2.29, "dft_eV": 2.31, "difference_as_percent_of_the_gap": 0.4}}, "search_by_charge": {"+3": "It found no state more than 0.05 eV lower.", "+1": "It found no state more than 0.05 eV lower.", "−1": "It found no state more than 0.05 eV lower."}}, "g0w0": {"method": "Our DFT code ran G₀W₀ from r²SCAN, without spin–orbit coupling, on the host's own cell, with a k-mesh of 3×3×2, and on the defect's closed shells, with the supercell's 48 sites and one k-point. A closed shell's quasiparticle gives the level with the atoms held, and our own code corrects that for the cell's size, taking its charge as a point. VASP's energy of the relaxation that follows is added where an electron leaves, and subtracted where one arrives. A level that takes several electrons at once is the mean of its steps. These levels weren't converged in the cell's size or checked against measurements, and a d or f level can depend strongly on the functional from which G₀W₀ starts.", "host's_gap_eV": 4.62, "levels": {"(+3/+1)": {"r²SCAN's_level_as_percent_of_HSE06's_gap": 52, "G₀W₀'s_level_above_its_valence_band_eV": 2.31, "as_percent_of_its_gap": 50, "steps": [{"from_charge": 3, "to_charge": 2, "G₀W₀'s_level_with_the_atoms_held_eV": 3.78, "change_in_a_larger_supercell_eV": 0.01}, {"from_charge": 1, "to_charge": 2, "G₀W₀'s_level_with_the_atoms_held_eV": 1.0, "r²SCAN's_relaxation_energy_eV": 0.81, "change_in_a_larger_supercell_eV": 0.02}]}, "(+1/−1)": {"r²SCAN's_level_as_percent_of_HSE06's_gap": 55, "G₀W₀'s_level_above_its_valence_band_eV": 2.48, "as_percent_of_its_gap": 54, "steps": [{"from_charge": 1, "to_charge": 0, "G₀W₀'s_level_with_the_atoms_held_eV": 4.23, "r²SCAN's_relaxation_energy_eV": 1.42, "change_in_a_larger_supercell_eV": -0.16}, {"from_charge": -1, "to_charge": 0, "G₀W₀'s_level_with_the_atoms_held_eV": 1.73, "r²SCAN's_relaxation_energy_eV": 0.54, "change_in_a_larger_supercell_eV": 0.04}]}}}}, "HSE06": {"method": {"name": "HSE06 supercell at one k-point, with the atoms relaxed from where r²SCAN left them after a search in PBEsol, and corrected for its size, with r²SCAN's changes of energy in a larger supercell of 96 atoms", "program": "Our DFT code, after the semilocal runs in VASP 6.6.1, with our own scripts for the search, the relaxations and the size correction", "known_error": "As it's run here, 22 levels of single acceptors were 0.12 eV from measured ones on average, or 29% of their mean depth. It gave no value for 2 more, which may be the harder ones. The tests of the method as it's run here weren't blind: the calculation, and our rules for which values count, were refined after results on those cases had been seen, though nothing was fitted to them."}, "values": {"host_band_gap_eV": 4.2, "stable_charges": [3, 1, -1], "further_charges_may_be_stable": true, "transition_levels": [{"charges": "+3/+1", "above_valence_band_eV": 2.17, "below_conduction_band_eV": 2.02}, {"charges": "+1/-1", "above_valence_band_eV": 2.22, "below_conduction_band_eV": 1.97}]}}, "DD-RSH-CAM": {"method": {"name": "DD-RSH-CAM supercell at one k-point, with the atoms relaxed from where r²SCAN left them after a search in PBEsol, and corrected for its size, with r²SCAN's changes of energy in a larger supercell of 96 atoms", "program": "Our DFT code, after the semilocal runs in VASP 6.6.1, with our own scripts for the search, the relaxations and the size correction", "known_error": "As it's run here, 20 levels of single acceptors were 0.53 eV from measured ones on average, or 122% of their mean depth, and mostly too deep. We count that as a miss. It gave no value for 4 more, which may be the harder ones. The tests of the method as it's run here weren't blind: the calculation, and our rules for which values count, were refined after results on those cases had been seen, though nothing was fitted to them."}, "values": {"host_band_gap_eV": 4.97, "stable_charges": [3, -1], "further_charges_may_be_stable": true, "transition_levels": [{"charges": "+3/-1", "above_valence_band_eV": 2.59, "below_conduction_band_eV": 2.38}]}}}, "explaining_quantities": {"about": "These are for the first supercell, and the charges that came out stable, except those whose energy is only an estimate. Each functional relaxes from the last one's structure, and stops once it's predicted to gain under 8 meV more (16 in r²SCAN, after its first step), so distances may be a few hundredths of an Å off its own minimum, or still the last one's. One k-point can split bonds that should be equal, by as much as 6% for a soft centre in a narrow gap, and so a splitting of that size doesn't show a real distortion. A guest's move off its site may be false too. Orbitals are Kohn–Sham ones at the supercell's one k-point, which misses the band edges, and count from that functional's own valence-band top with no correction for the cell's charge, so they aren't transition levels. The nearest atoms needn't all be bonded.", "host_band_edges_on_r²SCAN's_structure_with_the_mean_potentials_aligned": {"r²SCAN": {"valence_band_top_eV": 0.0, "conduction_band_bottom_eV": 3.41}, "HSE06": {"valence_band_top_eV": -0.56, "conduction_band_bottom_eV": 3.61}}, "host_static_permittivity_in_r²SCAN_principal_values": [19.5, 19.5, 24.2], "r²SCAN": {"moments_and_shares": "within VASP's atomic spheres", "nearest_atoms_of_the_replaced_atom_Å": {"Te": [1.88, 2.12]}, "by_charge": {"+3": {"nearest_atoms_Å": {"O": [1.86]}, "guest_off_its_site_Å": 1.02, "largest_move_of_a_host_atom_Å": 1.15, "the_cell's_moment_μB": 0, "highest_filled_orbital": {"eV": 0.23, "percent_on_the_guest": 16}, "lowest_empty_orbital": {"eV": 3.12, "percent_on_the_guest": 13}}, "+1": {"nearest_atoms_Å": {"O": [1.9], "Te": [2.56]}, "guest_off_its_site_Å": 0.65, "largest_move_of_a_host_atom_Å": 0.74, "the_cell's_moment_μB": 0, "highest_filled_orbital": {"eV": 0.98, "percent_on_the_guest": 29}, "lowest_empty_orbital": {"eV": 3.21, "percent_on_the_guest": 12}}, "-1": {"nearest_atoms_Å": {"Te": [2.51, 2.56, 2.75, 3.09], "O": [2.76, 2.83, 2.92, 3.13]}, "guest_off_its_site_Å": 0.59, "largest_move_of_a_host_atom_Å": 0.45, "the_cell's_moment_μB": 0, "highest_filled_orbital": {"eV": 1.28, "percent_on_the_guest": 37}, "lowest_empty_orbital": {"eV": 3.49, "percent_on_the_guest": 1}}}}, "HSE06": {"moments_and_shares": "Hirshfeld's and Voronoi's, in our DFT code", "nearest_atoms_of_the_replaced_atom_Å": {"Te": [1.87, 2.11]}, "by_charge": {"+3": {"nearest_atoms_Å": {"O": [1.84]}, "guest_off_its_site_Å": 1.02, "largest_move_of_a_host_atom_Å": 1.13, "the_cell's_moment_μB": 0, "highest_filled_orbital": {"eV": 0.29, "percent_on_the_guest": 22}, "lowest_empty_orbital": {"eV": 3.94, "percent_on_the_guest": 15}}, "+1": {"nearest_atoms_Å": {"O": [1.88], "Te": [2.52]}, "guest_off_its_site_Å": 0.67, "largest_move_of_a_host_atom_Å": 0.74, "the_cell's_moment_μB": 0, "highest_filled_orbital": {"eV": 1.1, "percent_on_the_guest": 35}, "lowest_empty_orbital": {"eV": 4.03, "percent_on_the_guest": 15}}, "-1": {"nearest_atoms_Å": {"Te": [2.5, 2.53, 2.74, 3.09], "O": [2.75, 2.82, 2.92, 3.1]}, "guest_off_its_site_Å": 0.62, "largest_move_of_a_host_atom_Å": 0.44, "the_cell's_moment_μB": 0, "highest_filled_orbital": {"eV": 1.44, "percent_on_the_guest": 43}, "lowest_empty_orbital": {"eV": 4.3, "percent_on_the_guest": 1}}}}, "DD-RSH-CAM": {"moments_and_shares": "Hirshfeld's and Voronoi's, in our DFT code", "nearest_atoms_of_the_replaced_atom_Å": {"Te": [1.85, 2.09]}, "by_charge": {"+3": {"nearest_atoms_Å": {"O": [1.82]}, "guest_off_its_site_Å": 1.03, "largest_move_of_a_host_atom_Å": 1.14, "the_cell's_moment_μB": 0, "highest_filled_orbital": {"eV": 0.28, "percent_on_the_guest": 24}, "lowest_empty_orbital": {"eV": 4.65, "percent_on_the_guest": 16}}, "-1": {"nearest_atoms_Å": {"Te": [2.48, 2.55, 2.76], "O": [2.77, 2.83, 2.94]}, "guest_off_its_site_Å": 0.65, "largest_move_of_a_host_atom_Å": 0.46, "the_cell's_moment_μB": 0, "highest_filled_orbital": {"eV": 1.57, "percent_on_the_guest": 45}, "lowest_empty_orbital": {"eV": 5.09, "percent_on_the_guest": 1}}}}}, "structure": {"host": {"relaxed_in": "r²SCAN", "relaxed_by": "our DFT code", "cell": {"a": 4.844, "c": 7.703}, "sites": [["Te", "4a", 0.0299, 0.0299, 0], ["O", "8b", 0.1388, 0.2619, 0.1841]], "starting_structure": "a measured one from the Crystallography Open Database"}, "defect_in_r²SCAN": {"supercell_vectors_Å": [[-9.689, 0.0, 0.0], [0.0, -9.689, 0.0], [-4.844, -4.844, 7.703]], "the_16_nearest_atoms_from_the_guest_by_charge_Å": {"+3": [["O", 0.86, -1.45, -0.59], ["O", -1.38, -0.74, 1.01], ["Te", -1.44, -0.17, -2.13], ["Te", -0.74, -0.28, 2.85], ["O", 0.78, -2.2, 2.16], ["Te", 1.84, 2.54, 0.59], ["O", -1.98, 1.66, -1.93], ["O", 0.11, 0.16, -3.22], ["Te", 1.73, -2.71, 0.6], ["O", 3.01, -1.0, 0.93], ["O", 2.65, 1.22, -1.98], ["O", 0.93, 3.29, -0.88], ["O", 0.63, 2.86, 1.99], ["O", 2.27, 0.64, 2.99], ["O", -3.62, -1.05, -0.76], ["O", 0.09, -3.87, 0.04]], "+1": [["O", 1.1, 1.38, -0.71], ["Te", 2.37, 0.65, 0.72], ["Te", -0.16, -1.83, -1.8], ["O", -1.49, -0.18, -2.26], ["O", 1.27, 1.4, 2.12], ["O", -1.5, -2.37, 0.84], ["O", -1.5, 2.35, 0.9], ["Te", -0.43, -1.96, 2.34], ["Te", -2.95, 0.82, 0.36], ["O", 1.49, -2.91, -1.07], ["O", -2.01, -0.63, 2.8], ["O", 0.98, -1.27, -3.21], ["Te", -0.26, 3.3, -1.65], ["Te", -0.46, 2.99, 2.32], ["O", 3.29, -0.1, -2.07], ["O", 2.83, -0.54, 2.73]], "-1": [["Te", -0.23, -1.63, -1.89], ["Te", 2.24, 1.22, 0.18], ["Te", -0.38, -1.71, 2.11], ["O", 1.16, 1.87, 1.66], ["O", -1.54, 0.1, -2.37], ["O", -1.63, -2.28, 0.81], ["Te", -2.89, 1.08, 0.17], ["O", -1.53, 2.64, 0.69], ["O", 1.7, 2.34, -1.3], ["O", -1.98, -0.33, 2.57], ["O", 1.47, -2.75, -1.32], ["O", 0.88, -1.06, -3.3], ["O", 0.83, -3.34, 1.51], ["O", 2.73, -0.41, 2.57], ["Te", -0.05, 3.41, -1.81], ["Te", -0.41, 3.23, 2.1]]}}}, "notes": {"on all the methods": ["Charges from +3 to −1 were calculated, in a supercell of 48 atoms whose images lie 9.7 Å apart. There, at one mean-value k-point, away from Γ, VASP relaxed 92 defect structures with PBEsol, and then, with r²SCAN, the best at each charge that the defect held. A relaxation stops, often at its first step in the second functional, once it is predicted to gain under 4 meV more in the first or 8 meV in the second (16 after its first step), and that gain is counted. One that runs out of steps may have up to 50 meV left. The size correction (after Kumagai and Oba) uses a static permittivity of 19 to 24 by axis. Of the structures in PBEsol, 40 began from random distortions, at charges of +3, +1, 0 and −1, and two of these came to no usable end. Where PBEsol left other forms near the best there, the lowest few were relaxed in r²SCAN too. Last, ten in PBEsol began from the best structure of a nearby charge. That stage found no clearly lower state that is counted. Since the first supercell's size can decide between close structures, three more of them, at charges of +3 and +1, were relaxed in r²SCAN in a larger one too. For the charge +3 such a structure lies 0.18 eV (4% of HSE06's gap) below the earlier choice there, and 0.46 eV above it in the first supercell. It takes that one's place in both cells. A structure that was replaced didn't go on to the hybrids, in which it could be the lower.", "Only the nearest neighbours are listed, so longer bonds may be left out.", "Every value leaves out spin–orbit coupling, which in r²SCAN narrows the host's gap by 0.09 eV (3%).", "The host was relaxed with its symmetry kept. On a coarser k-mesh that both codes took, VASP's gap with the supercell's PAW files differs from our DFT code's in HSE06 by +0.014 eV (+0.3%), and in DD-RSH-CAM by −0.061 eV (−1.2%). The conduction-band bottom is set by our DFT code's gap, so depths below it from VASP's cells would change by as much against VASP's own.", "DD-RSH-CAM's share of exact exchange comes from the electronic permittivity in r²SCAN, and wasn't made self-consistent. Fitted to the screening in the random-phase approximation on r²SCAN's bands, its inverse range is 1.34 Å⁻¹.", "The search can still miss a lower structure. In 91 settled defects of a random sample, twelve further random starting structures at each charge that they held lowered the least energy at some Fermi level by over 0.1 eV in 11, in r²SCAN's first supercell. The median of those falls was 0.4 eV (17% of the gap), and the largest 1.9 eV. Counting unstable charges too, 27 of 424 states fell by over 0.1 eV. This record's values include no such further random structures.", "To scale any error here, 0.1 eV is 2.4% of this crystal's gap in HSE06. The tests and other runs of ours that the methods' notes cite mostly used earlier builds of the programs."], "on r²SCAN": ["Aligned by the mean electrostatic potential, HSE06's valence-band top lies 0.56 eV below r²SCAN's, and its conduction-band bottom 0.20 eV above r²SCAN's, whose gap is 3.41 eV with the supercell's settings. Unless it is said below, a deep level stays put while those edges move, so its depth changes by that edge's shift.", "With r²SCAN, VASP also relaxed the states that are stable or nearly so in a larger supercell, of 96 atoms whose images lie 12.4 Å apart, and corrected them likewise. That changed their energies by +0.08 eV at +3, +0.09 eV at +2, +0.11 eV at +1, −0.05 eV at 0 and −0.01 eV at −1. The results include those changes, while the structures and the relaxation that follows a capture are the first cell's. Any other charge takes the change of the nearest one that was repeated, or of that one's earlier structure where the larger cell chose another. Counting from the valence-band top, and with the structures that the larger cell chose, the first cell alone gave (+3/+1) at 2.15 eV; (+1/−1) at 2.35 eV.", "The level (+3/+1) takes more than one electron at once (negative U), and there the charge +2 lies 0.39 eV higher. The level (+1/−1) takes more than one electron at once, but there the charge 0 lies 0.10 eV higher, so near that a negative U isn't shown.", "At a charge of −1, it has 3 Te at 2.51 to 2.75 Å and 3 O at 2.76 to 2.92 Å, where O had 3 Te at 1.88 to 2.93 Å and 3 O at 2.70 to 2.93 Å, and lies 0.6 Å off the site. At a charge of +1, it has 1 O at 1.90 Å, where O had 2 Te at 1.88 to 2.13 Å (of which 2 Te are now 2.57 Å away), and lies 0.7 Å off the site, and 2 O atoms have moved 0.6 to 0.7 Å off their sites.", "At a charge of −1 the defect can capture a hole from the valence-band top, which frees 2.19 eV. The atoms then move, by 2.4 amu^½ Å in mass-weighted distance, and give 0.54 eV to phonons, so the emission peaks at 1.66 eV. Of that relaxation, 0.26 eV is the correction for the cell's size, mostly for the ions' polarisation beyond it. The motion and its forces are only those within the cell. By the forces that set off that motion, the phonons' mean energy is 51 meV, and so the Huang–Rhys factor is 11. That makes the band 0.39 eV wide at half its height in the cold, and 0.45 eV at 300 K. The two states' parabolas cross 1.3 eV up, which is the classical barrier to capture without light. Any error in HSE06's gap passes into these energies. This capture is at the level (0/−1), 2.19 eV above the valence-band top and 1.97 eV below the conduction-band bottom. That isn't among the levels above, since the state at a charge of 0 misses being stable by 0.10 eV where it comes nearest. In that state, with one unpaired electron and 53% of the atoms' spin on one As, it has 3 Te at 2.52 to 2.85 Å and 3 O at 2.73 to 2.94 Å, where O had 3 Te at 1.88 to 2.93 Å and 3 O at 2.70 to 2.93 Å, and lies 0.5 Å off the site. Stiff modes rule the phonons' mean energy, so the Huang–Rhys factor is a lower bound. The hole is taken from its band's edge, though by this method it first traps itself in this crystal, by 0.35 eV, which would lower the zero-phonon line by as much. In our tests of an earlier version of this method in GaN, emission peaks were 0.15 to 0.9 eV too low, or 4 to 26% of its gap.", "At a charge of +3 at least one starting structure didn't settle, or moved atoms too far out for this cell, and is left out. The search stops at a charge of +3, though the defect may have more electrons to lose. So a level may be missing, and the formation energy too high where the Fermi level is low. Runs beyond it were made, but some didn't settle or moved atoms too far out for this cell.", "These numbers aren't settled, and are only for information. In mid-gap the formation energy came out at 3.55 eV.", "O₂ is taken as no richer than at 1000 K and 1 bar, and all else is at 0 K. With the Fermi level less than 0.90 eV above the valence-band top its energy is below zero, so it would form until it had pushed the Fermi level back.", "HSE06 often makes so wide a gap too narrow, by a few tenths of an eV or, in the widest, by over 2 eV, so levels may lie further from one edge or both than is given, and one just inside the true gap may be missed. The edges' error also passes into the formation energies of charged states, and of those with a shallow or localised carrier.", "The chemical potentials rest on energies at 0 K in r²SCAN, by our DFT code, of the elements, the host and any competing phases, each relaxed within its symmetry and searched for lower magnetic states in small cells. Those phases were picked from lists of known and predicted crystals by earlier calculations and learned potentials' estimates, so one may have been missed. Unmeasured cells that seem to be only the host with a little of the guest weren't counted."], "on HSE06": ["Our DFT code then relaxed the perfect cell and five of the defect's structures in HSE06, on the same lattice. The perfect cell's atoms moved by up to 0.02 Å, which gained 0.09 eV, and the defect's structures were given the same moves beforehand. The valence-band top and the gap of 4.20 eV are HSE06's by our DFT code for the crystal's own cell, whose atoms were relaxed likewise, but on a k-mesh and with its symmetry kept. That widened the gap by 0.03 eV.", "At each structure's end our DFT code searched for a lower electronic state, with the net spin free. The atoms were held in that search, so it can miss a state that is lower only once they have moved. For the states that count it found none more than 0.03 eV lower.", "With r²SCAN, VASP also relaxed the states that are stable or nearly so in a larger supercell, of 96 atoms whose images lie 12.4 Å apart, and corrected them likewise. That changed their energies by +0.08 eV at +3, +0.09 eV at +2, +0.11 eV at +1, −0.05 eV at 0 and −0.01 eV at −1. HSE06 wasn't run in that cell, and its energies at those charges are given the same changes. Any other charge takes the change of the nearest one that was repeated, or of that one's earlier structure where the larger cell chose another.", "As the Fermi level rises through the gap, the defect's charge goes from +3 to +1, then −1. (+3/+1) lies 2.17 eV above the valence-band top and 2.02 eV below the conduction-band bottom. It takes more than one electron at once (negative U), and there the charge +2 lies 0.40 eV higher. (+1/−1) lies 2.22 eV above the valence-band top and 1.97 eV below the conduction-band bottom. It takes more than one electron at once (negative U), and there the charge 0 lies 0.13 eV higher.", "Counting from the valence-band top, the study from r²SCAN's energies, in HSE06's gap of 4.17 eV on r²SCAN's structure, has (+3/+1) at 2.17 eV; (+1/−1) at 2.29 eV.", "At a charge of −1, it has 3 Te at 2.50 to 2.74 Å and 3 O at 2.75 to 2.92 Å, where O had 2 Te at 1.87 to 2.12 Å and 3 O at 2.70 to 2.95 Å, and lies 0.6 Å off the site. At a charge of +1, it has 1 O at 1.88 Å, where O had 2 Te at 1.87 to 2.12 Å (of which 2 Te are now 2.52 to 2.57 Å away), and lies 0.7 Å off the site, and one O atom has moved 0.7 Å towards the defect's site.", "The defect's own relaxation in HSE06 gained 0.04 eV at +3, 0.03 eV at +2, 0.02 eV at +1, 0.03 eV at 0 and 0.02 eV at −1.", "The following capture's numbers are only for information, and aren't settled, since one of its two states isn't counted as stable. At a charge of 0 the defect can capture an electron from the conduction-band bottom, which frees 2.10 eV. The atoms then move, by 2.7 amu^½ Å in mass-weighted distance, and give 0.65 eV to phonons, so the emission peaks at 1.45 eV. Of that relaxation, 0.32 eV is the correction for the cell's size, mostly for the ions' polarisation beyond it. The motion and its forces are only those within the cell. By the forces that set off that motion, the phonons' mean energy is 53 meV, and so the Huang–Rhys factor is 12. That makes the band 0.44 eV wide at half its height in the cold, and 0.50 eV at 300 K. The two states' parabolas cross 0.80 eV up, which is the classical barrier to capture without light. Any error in HSE06's gap passes into these energies. This capture is at the level (0/−1), 2.09 eV above the valence-band top and 2.10 eV below the conduction-band bottom. That isn't among the levels above, since the state at a charge of 0 misses being stable by 0.13 eV where it comes nearest. In that state, with one unpaired electron and 58% of the atoms' spin on one As, it has 3 Te at 2.51 to 2.88 Å and 4 O at 2.73 to 3.04 Å, where O had 3 Te at 1.87 to 2.95 Å and 3 O at 2.70 to 2.95 Å, and lies 0.6 Å off the site.", "At a charge of +3 at least one starting structure didn't settle, or moved atoms too far out for this cell, and is left out. The search stops at a charge of +3, though the defect may have more electrons to lose. So a level may be missing where the Fermi level is low. Runs beyond it were made, but some didn't settle or moved atoms too far out for this cell.", "HSE06 often makes so wide a gap too narrow, by a few tenths of an eV or, in the widest, by over 2 eV, so levels may lie further from one edge or both than is given, and one just inside the true gap may be missed."], "on DD-RSH-CAM": ["Our DFT code then relaxed the perfect cell and five of the defect's structures in DD-RSH-CAM, on the same lattice. The perfect cell's atoms moved by up to 0.05 Å, which gained 0.74 eV, and the defect's structures were given the same moves beforehand. The valence-band top and the gap of 4.97 eV are DD-RSH-CAM's by our DFT code for the crystal's own cell, whose atoms were relaxed likewise, but on a k-mesh and with its symmetry kept. That widened the gap by 0.08 eV. DD-RSH-CAM's share of exact exchange falls from 100% at short range to 20% at long range, which is the inverse of the crystal's electronic permittivity, and is half way between at 0.4 Å.", "At each structure's end our DFT code searched for a lower electronic state, with the net spin free. The atoms were held in that search, so it can miss a state that is lower only once they have moved. For the states that count it found none more than 0.03 eV lower.", "With r²SCAN, VASP also relaxed the states that are stable or nearly so in a larger supercell, of 96 atoms whose images lie 12.4 Å apart, and corrected them likewise. That changed their energies by +0.08 eV at +3, +0.09 eV at +2, +0.11 eV at +1, −0.05 eV at 0 and −0.01 eV at −1. DD-RSH-CAM wasn't run in that cell, and its energies at those charges are given the same changes. Any other charge takes the change of the nearest one that was repeated, or of that one's earlier structure where the larger cell chose another.", "As the Fermi level rises through the gap, the defect's charge goes from +3 to −1. (+3/−1) lies 2.59 eV above the valence-band top and 2.38 eV below the conduction-band bottom. It takes more than one electron at once (negative U), and there the charge +2 lies 0.29 eV higher, +1 lies 0.05 eV higher and 0 lies 0.05 eV higher.", "Counting from the valence-band top, the study from r²SCAN's energies, in HSE06's gap of 4.2 eV, has (+3/+1) at 2.17 eV; (+1/−1) at 2.29 eV. That puts (+3/+1) 2.00 eV and (+1/−1) 1.88 eV below HSE06's conduction-band bottom.", "At a charge of −1, it has 3 Te at 2.48 to 2.76 Å and 3 O at 2.77 to 2.94 Å, where O had 2 Te at 1.85 to 2.10 Å and 3 O at 2.69 to 3.01 Å, and lies 0.7 Å off the site.", "At a charge of +1 it can rearrange, but the best such structure that was found misses being stable by 0.05 eV where it comes nearest: it has 1 O at 1.86 Å, where O had 2 Te at 1.85 to 2.10 Å (of which 2 Te are now 2.55 Å away), and lies 0.7 Å off the site, and 2 O atoms have moved 0.6 to 0.8 Å off their sites.", "The defect's own relaxation in DD-RSH-CAM gained 0.25 eV at +3, 0.08 eV at +2, 0.06 eV at +1, 0.07 eV at 0 and 0.05 eV at −1.", "The following capture's numbers are only for information, and aren't settled, since one of its two states isn't counted as stable. At a charge of −1 the defect can capture a hole from the valence-band top, which frees 2.54 eV. The atoms then move, by 3.0 amu^½ Å in mass-weighted distance, and give 0.64 eV to phonons, so the emission peaks at 1.90 eV. Of that relaxation, 0.28 eV is the correction for the cell's size, mostly for the ions' polarisation beyond it. The motion and its forces are only those within the cell. By the forces that set off that motion, the phonons' mean energy is 53 meV, and so the Huang–Rhys factor is 12. That makes the band 0.44 eV wide at half its height in the cold, and 0.50 eV at 300 K. The two states' parabolas cross 1.4 eV up, which is the classical barrier to capture without light. Any error in DD-RSH-CAM's gap passes into these energies. This capture is at the level (0/−1), 2.54 eV above the valence-band top and 2.43 eV below the conduction-band bottom. That isn't among the levels above, since the state at a charge of 0 misses being stable by 0.05 eV where it comes nearest. In that state, with one unpaired electron and 60% of the atoms' spin on one As, it has 3 Te at 2.50 to 2.88 Å and 3 O at 2.74 to 2.96 Å, where O had 3 Te at 1.85 to 3.00 Å and 3 O at 2.69 to 3.01 Å, and lies 0.6 Å off the site.", "At a charge of +3 at least one starting structure didn't settle, or moved atoms too far out for this cell, and is left out. The search stops at a charge of +3, though the defect may have more electrons to lose. So a level may be missing where the Fermi level is low. Runs beyond it were made, but some didn't settle or moved atoms too far out for this cell.", "In our tests on oxides of Zn, Cd or main-group metals, DD-RSH-CAM's gap was usually wider than the measured one, in nine of them by 0.7 eV on average. So this gap may be too wide, and levels may lie nearer one edge or both than is given."]}, "run_times": ["HSE06 single point, with a search for lower states, in our DFT code, 2 runs (48 atoms): 151 to 189 s each on 8 vCPUs (AMD EPYC, Intel Xeon).", "HSE06 relaxation, with a search for lower states, in our DFT code, 6 runs (48 atoms): 140 to 733 s each on 8 vCPUs (AMD EPYC, Intel Xeon).", "HSE06 band edges of the host in our DFT code (12 atoms): 13 s on 16 vCPUs (AMD EPYC).", "HSE06 relaxation of the host's own cell in our DFT code (12 atoms): 64 s on 8 vCPUs (Intel Xeon).", "HSE06 band edges of the host in our DFT code (12 atoms): 73 s on 8 vCPUs (Intel Xeon).", "DD-RSH-CAM single point, with a search for lower states, in our DFT code, 2 runs (48 atoms): 201 to 886 s each on 8 vCPUs (AMD EPYC, Intel Xeon).", "DD-RSH-CAM relaxation, with a search for lower states, in our DFT code, 6 runs (48 atoms): 189 to 1,033 s each on 8 vCPUs (AMD EPYC, Intel Xeon).", "DD-RSH-CAM band edges of the host in our DFT code (12 atoms): 32 s on 16 vCPUs (AMD EPYC).", "DD-RSH-CAM relaxation of the host's own cell in our DFT code (12 atoms): 380 s on 8 vCPUs (Intel Xeon).", "DD-RSH-CAM band edges of the host in our DFT code (12 atoms): 66 s on 8 vCPUs (AMD EPYC).", "HSE06 single point of a reference in our DFT code, 2 runs (2 atoms): 10 to 57 s each on 8 vCPUs (AMD EPYC).", "r²SCAN single point, with a search for lower states, in our DFT code, 4 runs (48 atoms): 34 to 82 s each on 8 vCPUs (Intel Xeon).", "r²SCAN single point of a reference in our DFT code, 2 runs (2 atoms): 6 to 9 s each on 8 vCPUs (AMD EPYC).", "G₀W₀ of the host in our DFT code (12 atoms): 9 s on 16 vCPUs (AMD EPYC).", "G₀W₀ of a doped supercell in our DFT code, 3 runs (48 atoms): 79 to 177 s each on 16 vCPUs (AMD EPYC, Intel Xeon)."]}